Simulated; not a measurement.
{"formula": "TbPO4", "space_group": "I4_1/amd", "property": "the elastic constants, and the bulk, shear and Young's moduli", "method": {"name": "small strains, starting from the crystal as relaxed in SCAN", "program": "VASP 6.6.1", "run_in": "SCAN", "as_run": ["VASP strained the relaxed crystal, in SCAN."], "by_quantity": ["bulk modulus: SCAN, Hill's mean"], "in_general": "The cell is strained slightly along each independent direction, its atoms are relaxed, and the elastic constants are read from the stresses, in the ground state's own method and magnetic order. The moduli are Hill's means for a dense polycrystal at 0 K. They say how a perfect crystal gives at first, and nothing of when it yields or breaks. Our DFT code, VASP or ABINIT gives the forces and stresses, and our own scripts fit the constants to them. Outside our DFT code they also relax the atoms, and they correct VASP's stress for its cutoff.", "caveats": ["Our PAW files hold the 4f electrons of Tb in the core, as those of a trivalent ion, so its 4f moments and levels are left out unless a method treats that shell by name."]}, "notes": ["VASP strained the relaxed crystal, in SCAN."], "caution": "Some of these results are doubtful; see the notes after them.", "structure": {"origin_choice": 2, "cell": {"a": 6.896, "c": 6.027}, "sites": [["Tb", "4a", 0, 0.75, 0.125], ["P", "4b", 0, 0.25, 0.375], ["O", "16h", 0, 0.0755, 0.2163]], "relaxed_in": "SCAN", "starting_structure": "a measured one from the Crystallography Open Database"}, "values": {"bulk_modulus_in_GPa": 152, "shear_modulus_in_GPa": 56, "Young's_modulus_in_GPa": 151}, "notes_on_the_results": {"notes": ["Elastic constants in GPa (atoms relaxed under strains of about 1%, x along a and y in the plane of a and b): C₁₁ = 277, C₁₂ = 29.7, C₁₃ = 105, C₃₃ = 385, C₄₄ = 71.9, C₆₆ = 10.5.", "A polycrystal, by Hill's mean: bulk modulus 152 GPa, shear modulus 56.4 GPa, Young's modulus 151 GPa, Poisson's ratio 0.33. The crystal is so anisotropic that the mean is only a rough guide, since Reuss's and Voigt's bounds put the shear modulus between 35.4 and 77.4 GPa."]}, "run_times": {"this_calculation": ["The learned potential PET-OMat, finite-difference Hessian to precondition DFT's relaxation, 4 runs (12 atoms): 8 to 9 s each on 4 vCPUs (Intel Xeon), summing to 33 s.", "VASP, SCAN relaxation in a fixed cell for the elastic constants, 4 runs (12 atoms, 5×5×5 k-mesh): from 2.7 min (4 steps) to 4.0 min (3 steps) on 16 vCPUs (AMD EPYC), summing to 14 min.", "Together these used 3.7 vCPU-hours."]}}